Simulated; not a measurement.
{"subject": "Segregation of Y in place of Al, at charge 0, to the (10-14) twin boundary of Al2O3 (corundum)", "series": ["Guests in place of Al at the (10-14) twin boundary of Al2O3 (corundum), in which the guest or its charge changes", "Y in place of Al, at charge 0, at the grain boundaries of Al2O3 (corundum), in which the boundary changes"], "method": "Plane-wave PAW r²SCAN, at a cutoff of 540 eV, with no spin–orbit coupling, zero-point energy or entropy. The periodic cell has 240 sites and one guest for every 0.67 nm² of the boundary, 8.5 Å from its images. Its size is fixed, and its second boundary is 15.6 Å away. The learned potential PET-MAD proposed forms at the boundary from 40 starts. r²SCAN relaxed 3 of those forms, mostly the likeliest to be lowest, and then 3 distortions of its lowest. The perfect crystal, in a cell of 270 sites, was searched likewise. Throughout, the perfect crystal included, the guest replaces one Al atom. It may prefer another sort of site, which isn't compared here. A guest beside a vacancy wasn't tried, and a large one may lie lower there. Relaxations ran to 0.015 eV/Å, looser than the program's default, on 3 k-points with a Gaussian smearing of 0.01 eV. Each energy is a single point, with a search for lower electronic states, extrapolated to no smearing. The other cells' meshes are about as dense. The other methods are such single points on r²SCAN's lowest structures, scaled to their own volume of Al2O3: HSE06 (510 eV, lengths × 0.9986), DD-PBE0 (510 eV, lengths × 0.9956) and PBEsol (510 eV, lengths × 1.0026). DD-PBE0 is the dielectric-dependent hybrid, with 32.2% of exact exchange, from r²SCAN's ε∞ of the crystal. The hybrids' search is the program's lighter one, without its test of stability. Levels are one-electron energies, averaged over the k-points and counted from the perfect crystal's valence edge in the same method. Up to four near the gap are listed, if they lie in it or have a fifth of their weight near the guest. Neighbours are an element's atoms up to 1.25 times as far as its nearest. A segregation energy is a form's energy less that of the guest's lowest form in the perfect crystal, so a negative one means that the boundary binds it. Whether the guest would dissolve or precipitate isn't tested.", "known_errors": "In our tests on 5 cases in oxides, twice the area moved the lowest segregation energy by 0.07 eV on average (12% of the mean size, and at most 0.29 eV). Harder searches on other potentials found a form over 0.05 eV lower, in the bulk or at the boundary, in none of 12 random cases.", "lab_check": "Our segregation energies in oxides have no lab check, as we found no usable measurement.", "clean_boundary": {"method": "r²SCAN", "crystal": "corundum", "disorientation_deg": 94.29, "energy_J_m2": 1.953, "excess_volume_A": 0.11, "roomiest_hole_radius_A": 1.94, "roomiest_hole_radius_in_the_bulk_A": 1.93, "repeat_in_coincidence_cells": 1, "found_by": "A search of 707 trials on interatomic potentials, ranked by the learned PET-MAD, varied the grains' slide, the boundary's number of atoms and its repeat, at the crystal's composition. r²SCAN relaxed the lowest candidates, and this is the lowest of those that ended soundly, or the simplest that ties with it.", "electron's_potential_in_the_upper_grain_over_the_lower_eV": 0.24}, "gap_of_the_perfect_crystal_eV": {"r²SCAN": 7.15, "HSE06": 8.17, "DD-PBE0": 9.82, "PBEsol": 6.04}, "in_the_perfect_crystal": [{"form": "in place of Al", "r²SCAN": {"site_without_the_guest": {"neighbours": "6 O at a mean 1.92 Å", "Voronoi_volume_A3": 7.2}, "guest_off_that_site_A": 0.32, "guest_to_neighbours_A": {"O": [2.06, 2.06, 2.06, 2.29, 2.29, 2.29]}, "guest_Voronoi_volume_A3": 10.4, "largest_move_of_the_host_A": 0.34, "guest_Bader_charge_e": 2.18, "levels": [{"eV": -0.01, "filling": 1.0, "share_on_the_guest": 0.01, "share_within_3.2_A": 0.39}, {"eV": 0.06, "filling": 1.0, "share_on_the_guest": 0.02, "share_within_3.2_A": 0.42}, {"eV": 7.62, "filling": 0.0, "share_on_the_guest": 0.09, "share_within_3.2_A": 0.26}, {"eV": 7.92, "filling": 0.0, "share_on_the_guest": 0.44, "share_within_3.2_A": 0.77}]}, "HSE06": {"levels": [{"eV": -0.05, "filling": 1.0, "share_on_the_guest": 0.01, "share_within_3.2_A": 0.32}, {"eV": 0.02, "filling": 1.0, "share_on_the_guest": 0.02, "share_within_3.2_A": 0.38}, {"eV": 0.03, "filling": 1.0, "share_on_the_guest": 0.01, "share_within_3.2_A": 0.36}, {"eV": 8.66, "filling": 0.0, "share_on_the_guest": 0.05, "share_within_3.2_A": 0.2}]}}], "at_the_boundary": [{"form": "in place of Al, 0.4 Å from the plane (the roomiest site)", "such_places_per_nm2": 6.0, "r²SCAN": {"site_without_the_guest": {"neighbours": "6 O at a mean 1.95 Å", "Voronoi_volume_A3": 8.1}, "guest_off_that_site_A": 0.56, "guest_to_neighbours_A": {"O": [2.13, 2.18, 2.18, 2.24, 2.27, 2.49, 2.51], "Al": [2.86, 2.89, 3.0, 3.0, 3.18, 3.2, 3.23, 3.38, 3.44, 3.46, 3.53]}, "guest_Voronoi_volume_A3": 10.6, "largest_move_of_the_host_A": 0.39, "guest_Bader_charge_e": 2.2, "levels": [{"eV": 0.27, "filling": 1.0, "share_on_the_guest": 0.0, "share_within_3.2_A": 0.16}, {"eV": 0.32, "filling": 1.0, "share_on_the_guest": 0.01, "share_within_3.2_A": 0.31}, {"eV": 0.54, "filling": 1.0, "share_on_the_guest": 0.0, "share_within_3.2_A": 0.63}, {"eV": 6.76, "filling": 0.0, "share_on_the_guest": 0.15, "share_within_3.2_A": 0.43}], "segregation_energy_eV": -2.16}, "HSE06": {"levels": [{"eV": 0.24, "filling": 1.0, "share_on_the_guest": 0.0, "share_within_3.2_A": 0.16}, {"eV": 0.29, "filling": 1.0, "share_on_the_guest": 0.01, "share_within_3.2_A": 0.28}, {"eV": 0.5, "filling": 1.0, "share_on_the_guest": 0.0, "share_within_3.2_A": 0.6}, {"eV": 7.8, "filling": 0.0, "share_on_the_guest": 0.08, "share_within_3.2_A": 0.32}]}}, {"form": "in place of Al, 2.7 Å from the plane", "such_places_per_nm2": 6.0, "r²SCAN": {"site_without_the_guest": {"neighbours": "6 O at a mean 1.92 Å", "Voronoi_volume_A3": 7.2}, "guest_off_that_site_A": 0.33, "guest_to_neighbours_A": {"O": [2.08, 2.09, 2.09, 2.27, 2.3, 2.3]}, "guest_Voronoi_volume_A3": 10.6, "largest_move_of_the_host_A": 0.4, "guest_Bader_charge_e": 2.18, "levels": [{"eV": 0.31, "filling": 1.0, "share_on_the_guest": 0.01, "share_within_3.2_A": 0.17}, {"eV": 0.33, "filling": 1.0, "share_on_the_guest": 0.0, "share_within_3.2_A": 0.12}, {"eV": 0.47, "filling": 1.0, "share_on_the_guest": 0.01, "share_within_3.2_A": 0.33}, {"eV": 6.49, "filling": 0.0, "share_on_the_guest": 0.18, "share_within_3.2_A": 0.41}], "segregation_energy_eV": -0.43}}, {"form": "in place of Al, 2.5 Å from the plane (the tightest site)", "such_places_per_nm2": 6.0, "r²SCAN": {"site_without_the_guest": {"neighbours": "6 O at a mean 1.90 Å", "Voronoi_volume_A3": 7.0}, "guest_off_that_site_A": 0.48, "guest_to_neighbours_A": {"O": [2.04, 2.05, 2.06, 2.2, 2.36, 2.45]}, "guest_Voronoi_volume_A3": 10.2, "largest_move_of_the_host_A": 0.38, "guest_Bader_charge_e": 2.16, "levels": [{"eV": 0.38, "filling": 1.0, "share_on_the_guest": 0.0, "share_within_3.2_A": 0.1}, {"eV": 0.41, "filling": 1.0, "share_on_the_guest": 0.01, "share_within_3.2_A": 0.14}, {"eV": 0.52, "filling": 1.0, "share_on_the_guest": 0.01, "share_within_3.2_A": 0.17}, {"eV": 0.58, "filling": 1.0, "share_on_the_guest": 0.01, "share_within_3.2_A": 0.24}], "segregation_energy_eV": 0.47}}], "lowest_form": {"segregation_energy_eV": {"r²SCAN": -2.16, "HSE06": -2.12, "DD-PBE0": -2.17, "PBEsol": -1.88}, "agreement": "The methods agree on the sign. In r²SCAN, HSE06, DD-PBE0 and PBEsol the boundary binds the guest. They span 0.29 eV, or 13% of the largest."}, "cohesion": {"method": "The cell is parted at a weak cut, though not the weakest, by 13 Å of vacuum, with a dipole correction, and relaxed. The change in the work of separation is the guest's energy on the faces less that in its lowest form at the boundary (Rice and Wang's measure), so a positive one strengthens it and a negative one embrittles it. This is ideal brittle parting, with no plasticity, and it matters only as far as the guest gathers there. r²SCAN relaxed 3 of the potential's forms on the faces.", "lab_check": "Too few measurements could be compared to pass or fail our changes to cohesion in oxides. r²SCAN had the wrong sign for the only guest with a value, which loose tests find to strengthen Al₂O₃'s boundaries.", "doubts": ["Some of these results are doubtful; see the notes after them."], "with_the_guest_in_its_lowest_form_on_or_just_under_either_face": {"form": "in place of Al, 0.8 Å beneath the outermost plane of a face that ends in O, though open to the vacuum", "r²SCAN": {"site_without_the_guest": {"neighbours": "5 O at a mean 1.89 Å"}, "guest_off_that_site_A": 0.83, "guest_to_neighbours_A": {"O": [2.1, 2.18, 2.33, 2.34, 2.55, 2.56]}, "largest_move_of_the_host_A": 0.55, "guest_Bader_charge_e": 2.22, "levels": [{"eV": 1.52, "filling": 1.0, "share_on_the_guest": 0.0, "share_within_3.2_A": 0.05}, {"eV": 1.58, "filling": 1.0, "share_on_the_guest": 0.0, "share_within_3.2_A": 0.0}, {"eV": 2.4, "filling": 1.0, "share_on_the_guest": 0.0, "share_within_3.2_A": 0.0}, {"eV": 5.06, "filling": 0.0, "share_on_the_guest": 0.43, "share_within_3.2_A": 0.8}], "segregation_energy_eV": -3.23}, "HSE06": {"levels": [{"eV": 1.5, "filling": 1.0, "share_on_the_guest": 0.0, "share_within_3.2_A": 0.0}, {"eV": 2.33, "filling": 1.0, "share_on_the_guest": 0.0, "share_within_3.2_A": 0.0}, {"eV": 2.34, "filling": 1.0, "share_on_the_guest": 0.0, "share_within_3.2_A": 0.0}, {"eV": 5.96, "filling": 0.0, "share_on_the_guest": 0.42, "share_within_3.2_A": 0.79}]}, "change_in_work_of_separation_eV_per_guest": {"r²SCAN": -1.08, "HSE06": -1.05, "DD-PBE0": -1.09, "PBEsol": -1.04}, "at_this_coverage": {"r²SCAN": {"J_m2": -0.26, "percent_of_the_clean_work": -9.5}}, "agreement": "The methods agree on the sign. In r²SCAN, HSE06, DD-PBE0 and PBEsol it lowers the work of this parting, which may not be the easiest. They span 0.05 eV, or 5% of the largest."}, "with_the_guest_left_where_that_cut_finds_it": "the same form", "notes_on_the_results": {"doubts": ["So its faces are metastable, and the value of a guest that disturbs them is unsure by up to about 1.2 eV."]}}, "structure": {"about": "The lowest form at the boundary, relaxed in r²SCAN, in Å, from the guest outwards. The boundary is normal to z.", "cell": [[4.759, 6.998, 0.0], [-4.76, 6.998, 0.0], [0.0, -3.336, 30.835]], "atoms": "Y 0.00 0.00 0.00; O -2.07 0.32 0.40; O 0.80 1.44 1.42; O 0.60 1.89 -0.89; O 1.43 -0.90 -1.48; O -0.94 -1.83 -0.96; O 1.29 -1.10 1.83; O -0.86 0.26 -2.35; O -1.24 -2.11 1.34; Al -2.45 -1.48 0.03; Al 2.45 -1.53 0.06; O 2.88 0.36 0.31; Al -0.15 -1.50 -2.59; Al 2.10 2.14 0.13; O -0.99 0.07 2.97; Al 2.13 0.52 2.30; Al -0.12 1.88 -2.58; Al -0.27 -1.65 2.77; Al -0.27 1.89 2.78; Al -2.76 2.05 0.14; O 1.39 -3.14 0.33; Al -0.12 -3.39 -0.68; O -1.64 2.80 -1.34; O -1.89 2.30 1.90; Al -2.69 0.44 2.25; Al -0.09 3.64 -0.64; Al 2.25 -0.20 -3.01; O -3.44 -0.71 -1.44; Al -2.50 -0.17 -3.00; O 1.54 1.51 -3.29; O 0.58 -3.23 -2.40; O 1.22 1.03 3.84; O -3.46 -1.21 1.98; O 1.43 3.91 0.34; O 2.96 2.38 1.88; O 0.80 -0.97 -4.07; O -1.81 -1.98 -3.33; Al 2.13 -3.03 2.26; O 0.59 3.82 -2.37; O 3.88 0.29 -2.33; Al -2.63 -2.95 2.27; O 0.50 -3.44 2.98; Al 4.55 0.22 -0.50; O 0.49 3.56 3.03; O -1.64 -4.25 -1.38; O 3.74 0.05 3.01; O 0.49 -1.47 4.54; Al -0.24 0.22 4.83; O -3.21 1.52 -3.30; O -1.71 -2.47 3.82; O -1.05 2.53 -4.03; O 2.99 -1.98 -3.31; Al 2.24 3.33 -3.00; O -0.99 2.04 4.56; O -1.26 4.74 1.36; Al -2.49 3.34 -2.99; O -1.78 0.02 -4.87; O 0.54 -5.18 -0.94; O -3.55 1.03 3.79; O -0.77 5.32 -0.86; O 3.02 -2.47 3.81; Al -0.14 -0.40 -5.58; O 2.98 0.02 -4.85; Al -0.11 -5.07 -2.66; Al -0.24 -5.14 2.72; Al 2.24 1.70 -5.10; Al -0.25 -3.29 4.83; Al 2.25 -1.80 -5.11; O -1.89 -0.23 5.55; Al -2.52 1.70 -5.10; Al 2.14 1.59 5.32; O 0.64 -5.78 1.29; Al -2.52 -1.79 -5.10; O 0.58 1.28 -5.83; Al -0.29 5.34 2.75; Al 2.13 -1.91 5.31; Al -0.12 5.50 -2.60; Al -0.24 3.72 4.84; Al -2.63 1.58 5.30; O -1.07 -4.46 -4.07; O 1.52 -3.48 -4.86; O 1.51 3.51 -4.85; Al -2.63 -1.91 5.31; O 2.87 -0.23 5.57; O -0.86 -2.21 -5.84; Al -0.14 3.10 -5.56; O 0.68 0.76 6.35; O 1.40 3.27 5.57; O -0.98 -4.97 4.55; Al -0.13 -3.89 -5.58; O 1.40 -3.73 5.56; O 1.32 -1.22 -6.61; O -1.16 -2.74 6.34; O -1.60 2.28 -6.60; O 0.47 5.53 4.58; O -4.18 1.29 -5.83; O 0.79 6.06 -4.07; O -0.87 -0.22 -7.40; O 1.41 -1.75 7.11; O -1.89 1.75 7.11; O -0.86 4.78 -5.83; O 3.16 2.28 -6.61; Al 2.15 -0.07 7.38; O -1.17 4.25 6.34; Al -0.15 1.47 -7.65; Al -2.61 -0.06 7.37; O 2.87 1.75 7.12; Al -0.15 -2.03 -7.65; Al -0.24 1.31 7.85; O -3.35 -1.75 7.12; O 0.58 3.28 -7.39; Al -0.24 -2.19 7.85; O -0.96 -0.51 8.10; O 0.58 -3.72 -7.39; Al -0.25 -6.78 4.82; O 3.89 -0.22 -7.39; Al 2.23 -0.65 -8.11; Al 2.14 -3.57 7.37; Al -2.53 -0.65 -8.11; O 1.50 1.04 -8.37; Al -2.62 -3.56 7.38; Al -0.14 6.60 -5.58; O 0.50 2.99 8.11; O 1.31 5.78 -6.61; Al 2.23 2.85 -8.11; O -1.80 -2.46 -8.37; O 0.68 -6.24 6.33; Al -2.52 2.85 -8.11; O 3.80 -0.51 8.10; O 1.23 0.48 8.88; O -3.26 1.04 -8.37; O 0.50 -4.01 8.10; Al -0.15 4.96 -7.65; Al -0.24 4.81 7.85; O 0.77 -1.46 -9.16; O -1.08 2.04 -9.15; Al -0.15 -5.53 -7.65; O -1.69 -3.02 8.88; O -3.53 0.48 8.88; O -1.80 4.54 -8.37; Al -0.24 -5.69 7.85; O -0.96 1.47 9.66; O 3.07 -3.02 8.88; O 0.51 -2.03 9.66; Al -0.22 -0.35 9.91; O 3.68 2.04 -9.15; O -1.81 -0.46 -9.93; O 2.95 -0.46 -9.93; Al -0.22 3.15 9.91; O 1.50 3.03 -9.93; Al 2.22 1.22 -10.18; Al -2.54 1.22 -10.18; Al -0.22 -3.85 9.91; Al 2.16 1.03 10.40; Al 2.22 -2.28 -10.18; Al -0.16 -0.88 -10.66; O 0.77 5.54 -9.15; Al -2.60 1.03 10.39; O -1.86 -0.79 10.66; O 0.51 4.97 9.66; O -3.26 3.03 -9.93; Al 2.16 -2.47 10.40; O 0.57 0.80 -10.91; Al -0.16 2.62 -10.66; Al -2.60 -2.47 10.40; O 2.90 -0.79 10.67; O 1.42 2.71 10.66; O -0.96 -5.53 9.66; O -0.89 -2.70 -10.91; O 0.70 0.20 11.41; Al 2.22 4.72 -10.18; Al -0.16 -4.38 -10.66; O 1.42 -4.28 10.66; O -4.19 0.80 -10.91; O -0.89 4.30 -10.91; O 1.28 -1.72 -11.70; O -1.14 -3.30 11.41; O -1.61 1.78 -11.70; O -1.14 3.70 11.41; O 3.15 1.78 -11.70; Al -0.16 6.11 -10.66; Al -0.22 -7.34 9.91; O -1.84 1.20 12.22; O -0.88 -0.70 -12.46; O 1.42 -2.30 12.21; O 2.92 1.20 12.22; Al 2.18 -0.61 12.48; Al -2.58 -0.61 12.48; O 0.54 2.80 -12.46; Al -0.17 1.00 -12.76; O -3.34 -2.30 12.21; O 1.28 5.28 -11.70; Al -0.20 0.71 12.93; Al -0.18 -2.51 -12.76; O 0.54 -4.20 -12.46; Al -0.22 -2.78 12.93; O 0.70 -6.80 11.40; Al 2.16 -4.11 12.48; O -0.93 -1.10 13.25; Al 2.21 -1.13 -13.14; Al -2.60 -4.11 12.48; Al -2.55 -1.13 -13.14; O 0.51 2.40 13.25; O 1.48 0.54 -13.41; Al -0.18 4.49 -12.76; Al 2.21 2.36 -13.15; Al -0.22 4.22 12.93; Al -2.55 2.36 -13.15; O -3.28 0.54 -13.41; O 3.83 -1.10 13.25; O 1.25 0.03 13.90; O -0.88 6.30 -12.46; O 0.51 -4.60 13.25; O -1.83 4.04 -13.41; O 2.93 4.04 -13.41; O -3.51 0.03 13.90; Al -0.20 -6.28 12.93; O -1.66 -3.46 13.91; O -1.07 1.58 -14.35; O 0.71 -1.93 -14.36; O 3.10 -3.46 13.91; O -0.95 0.76 14.79; O 3.69 1.58 -14.35; O -1.89 -0.97 -14.82; O 0.55 -2.74 14.79; Al -0.17 7.99 -12.76; Al -0.02 -0.94 15.04; O 1.53 2.53 -14.83; O 2.87 -0.97 -14.82; O 0.71 5.07 -14.36; Al -0.35 2.56 15.03; O -3.23 2.53 -14.83; O 0.55 4.26 14.79; Al 2.20 0.68 -15.24; Al -2.56 0.68 -15.24; Al -0.35 -4.44 15.03; Al 2.19 4.18 -15.23; Al -2.57 4.18 -15.23; O -0.95 -6.24 14.79; Al -0.02 -7.94 15.04"}, "run_times": ["relaxations with the learned potential PET-MAD, which propose the guest's sites, 3 runs (240 to 270 atoms): 84 to 728 s each on 16 vCPUs (AMD EPYC).", "r²SCAN relaxation, 19 runs (240 to 270 atoms): 69 to 561 s each on 8 vCPUs (AMD EPYC).", "r²SCAN single point, with a search for lower electronic states, in the DFT code, 6 runs (240 to 270 atoms): 222 to 393 s each on 8 vCPUs (AMD EPYC).", "r²SCAN band edges of the perfect crystal (10 atoms): 4 s on 16 vCPUs (AMD EPYC).", "HSE06 stresses of the perfect crystal, for its lattice, in the DFT code (10 atoms): 20 s on 16 vCPUs (AMD EPYC).", "HSE06 single point, with a search for lower electronic states, in the DFT code, 5 runs (240 to 270 atoms): 29 to 56 s each on one H200.", "HSE06 single point, with a search for lower electronic states, in the DFT code (270 atoms): 33 s on one H100.", "HSE06 band edges of the perfect crystal (10 atoms): 11 s on 16 vCPUs (AMD EPYC).", "r²SCAN electronic permittivity of the perfect crystal (10 atoms): 19 s on 16 vCPUs (AMD EPYC).", "DD-PBE0 stresses of the perfect crystal, for its lattice, in the DFT code (10 atoms): 20 s on 16 vCPUs (AMD EPYC).", "DD-PBE0 single point, with a search for lower electronic states, in the DFT code, 3 runs (240 to 270 atoms): 36 to 44 s each on one H100.", "DD-PBE0 single point, with a search for lower electronic states, in the DFT code, 3 runs (240 to 270 atoms): 45 to 67 s each on one H200.", "DD-PBE0 band edges of the perfect crystal (10 atoms): 11 s on 16 vCPUs (AMD EPYC).", "PBEsol stresses of the perfect crystal, for its lattice, in the DFT code (10 atoms): 5 s on 16 vCPUs (AMD EPYC).", "PBEsol single point, with a search for lower electronic states, in the DFT code, 4 runs (240 to 270 atoms): 150 to 252 s each on 8 vCPUs (AMD EPYC).", "PBEsol band edges of the perfect crystal (10 atoms): 4 s on 16 vCPUs (AMD EPYC).", "r²SCAN single point, with a search for lower electronic states, in the DFT code, 2 runs (240 atoms): 16 to 18 s each on one H200.", "r²SCAN single point, with a search for lower electronic states, in the DFT code (240 atoms): 22 s on one H100.", "PBEsol single point, with a search for lower electronic states, in the DFT code (240 atoms): 16 s on one H100.", "PBEsol single point, with a search for lower electronic states, in the DFT code (240 atoms): 16 s on one H200."]}